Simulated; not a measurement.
{"formula": "Ni3Cu2Al3", "space_group": "P-1", "property": "electric field gradients and quadrupole couplings", "method": {"name": "r²SCAN", "program": "our DFT code", "known_error": "In our tests on 74 crystals, 83 quadrupole couplings of various elements lay typically 10% from the measured ones, and within 25% four times in five, though small ones can be far off."}, "notes": ["The gradients are for atoms at rest. Vzz is the tensor's principal value of largest size. A coupling is the size of eQVzz/h, for the isotope's tabulated quadrupole moment Q (Stone, IAEA, INDC(NDS)-0833, 2021). A site's number counts its element's sites in the structure's order."], "caution": "Some of these results are doubtful; see the notes after them.", "values": {"sites": {"Ni1": {"Vzz_1e21_V_per_m2": -2.45, "asymmetry": 0.61, "isotope": "61Ni", "quadrupole_coupling_size_MHz": 9.58, "highest_NQR_line_MHz": 5.08}, "Ni2": {"Vzz_1e21_V_per_m2": 2.74, "asymmetry": 0.48, "isotope": "61Ni", "quadrupole_coupling_size_MHz": 10.7, "highest_NQR_line_MHz": 5.57}, "Ni3": {"Vzz_1e21_V_per_m2": 1.08, "asymmetry": 0.97, "isotope": "61Ni", "quadrupole_coupling_size_MHz": 4.23, "highest_NQR_line_MHz": 2.42}, "Cu1": {"Vzz_1e21_V_per_m2": 2.98, "asymmetry": 0.33, "Vzz_axis": "at 79° to its shortest bond (to Ni)", "isotope": "63Cu", "quadrupole_coupling_size_MHz": 15.8, "highest_NQR_line_MHz": 8.06}, "Cu2": {"Vzz_1e21_V_per_m2": -2.87, "asymmetry": 0.97, "isotope": "63Cu", "quadrupole_coupling_size_MHz": 15.3, "highest_NQR_line_MHz": 8.76}, "Al1": {"Vzz_1e21_V_per_m2": -1.03, "asymmetry": 0.69, "isotope": "27Al", "quadrupole_coupling_size_MHz": 3.64, "highest_NQR_line_MHz": 1.01}, "Al2": {"Vzz_1e21_V_per_m2": -0.52, "asymmetry": 0.48, "isotope": "27Al", "quadrupole_coupling_size_MHz": 1.83, "highest_NQR_line_MHz": 0.528}, "Al3": {"Vzz_1e21_V_per_m2": 0.75, "asymmetry": 0.86, "isotope": "27Al", "quadrupole_coupling_size_MHz": 2.66, "highest_NQR_line_MHz": 0.719}}}, "structure": {"cell": {"a": 5.023, "b": 6.581, "c": 6.57, "alpha": 78.44, "beta": 69.51, "gamma": 68.9}, "sites": [["Ni", "2i", 0.1497, 0.4486, 0.1871], ["Ni", "2i", 0.1675, 0.9502, 0.7133], ["Ni", "2i", 0.1712, 0.703, 0.4505], ["Cu", "2i", 0.3127, 0.3022, 0.5493], ["Cu", "2i", 0.3525, 0.7938, 0.0468], ["Al", "2i", 0.144, 0.1992, 0.9496], ["Al", "2i", 0.3129, 0.0451, 0.3219], ["Al", "2i", 0.3641, 0.5508, 0.7772]], "relaxed_in": "r²SCAN", "starting_structure": "a calculated one from the Alexandria database"}, "ground_state": {"method": "r²SCAN", "program": "our DFT code", "energy_above_hull_meV_per_atom": 108, "magnetic_order": "none"}, "notes_on_the_results": {"notes": ["By Löwdin's projections, Cu1's d orbitals hold 9.71 electrons, and dxy + dx²−y² − (dxz + dyz)/2 − dz² is +0.01, with z along the axis of Vzz; Cu2's d orbitals hold 9.70 electrons, and dxy + dx²−y² − (dxz + dyz)/2 − dz² is −0.01, with z along the axis of Vzz. These counts move charge from anions to cations, so they compare only between sites with like neighbours, and to about 0.03 electron. A positive imbalance makes Vzz more positive, but uneven p orbitals, which aren't counted, often outweigh it.", "The gradient at Ni1, Ni2 and Ni3 is less sure than the known error says. In our repeats of gradients over 0.3 × 10²¹ V/m² that passed our other checks, our DFT code's and VASP's sizes differed by over a quarter at 17 of 48 sites of Ni and 12 of 44 of Ir, against 4% of all others.", "At Ni1, Ni2, Ni3, Al1, Al2 and Al3, a coarser mesh of k-points may change the gradient by up to a quarter, or by 0.04 × 10²¹ V/m² where it is small.", "Where the asymmetry is near 1, Vzz's sign and axis say little."]}, "run_times": {"this_property": ["Our DFT code, r²SCAN single point with electric field gradients, 2 runs (16 atoms): 77 s (540 k-points) and 1.7 min (1,056 k-points) on 16 vCPUs (Intel Xeon).", "Our DFT code, r²SCAN single point (16 atoms, 540 k-points): 1.8 min on 16 vCPUs (Intel Xeon).", "Together these used 75 vCPU-minutes."]}}